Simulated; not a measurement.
{"what": "Modifying a surface, as before an etch: added Br, on bare Ir(100)", "coverage": "12 Br atoms in the cell, which is 10.2 per nm², or 3/4 for each (1×1) cell of the unreconstructed face", "series": "The coverage changes, through 1, 4, 8, 12 and 16 in the cell.", "method": "Plane-wave PAW DFT in our DFT code, with a smooth cutoff centred on 570 eV, a Γ-centred 3×3 mesh, a dipole correction, and Gaussian smearing of 0.2 eV, extrapolated to zero. Slabs and gases were relaxed in r²SCAN+rVV10. RPBE and rev-vdW-DF2 are single points on the r²SCAN+rVV10 structures and lattice, and of those only rev-vdW-DF2 has dispersion. The cell keeps the untreated lattice, so a modified layer can be strained. Energies have no zero-point, thermal or spin–orbit terms, and none is a barrier. Each slab's energy had a search for lower electronic states, spin-polarised ones included. Each gas is the lowest of a few shapes, in each functional's own lowest spin, which needn't be the measured ground state.", "starting_surface": "Ir₈₀, over 117.6 Å². The slab was cut from the bulk crystal, with 5 atomic layers. The lowest 2 are held at the bulk's places. It lacks any reconstruction that needs a larger cell or another number of atoms, which the real clean face can have.", "search": "Basin hopping with short anneals, on the learned potentials PET-MAD-XS and PET-MAD-S (1.6), which have no spin, tried 19,224 structures, with the added atoms on the surface, in its bonds and beneath it. From the lowest, 200 more were tried on another learned potential. The lowest structures on like materials, at a lower coverage (repeated at other sites) and with other added elements were also tried here, first on a learned potential. The surface's own atoms could move, but none was added or lost. A structure didn't count if a molecule had come off, if two like added atoms had bonded, if one lay among the held atoms, or if it stood over 6 Å above the starting top. DFT calculated 20 of them and relaxed 13, with PET-MAD-S choosing the optimiser's steps. DFT ranked them without spin, apart from the few that had a search for lower states, and then tried 9 of the others again with spin. The lowest in this cell needn't be the real surface's form, nor one that it can reach.", "known_errors": "This kind's check against measurements passed for structures, and missed for energies and levels. In r²SCAN+rVV10, 25 bond lengths of adatoms on metals, Si and Ge were off by a mean 1.3% (0.03 Å), and the commonest site was right in all 30 layers, though for I on Ni(100) the lowest structure was a rebuilt one, and not the measured overlayer. It overbound H, O, Cl and I on metals by a mean 12% of the bond to the free atom (0.41 eV in 14 cases, against a mark of 8%), and by 28% in the four with a halogen. On those 14, rev-vdW-DF2 erred by 12% and RPBE by 5%. They take the lowest calculated coverage, which can be below the measured one. In r²SCAN+rVV10, eight changes of a work function, ionisation energy or electron affinity were off by a mean 38% (0.51 eV, against a mark of 25%), and 11 of 12 measured signs were right. The largest error was 87% (2.6 eV), for O on diamond, where the search found a rebuilt layer that the real surface needn't have. Against nine measured enthalpies of reactions among main-group gases, the bare electronic energies were off by a mean 2% (0.16 eV) in r²SCAN+rVV10, 8% in RPBE, 5% in rev-vdW-DF2 and 2% in HSE06. Against four of tungsten's fluorides, which also lack spin–orbit coupling, r²SCAN+rVV10 overbound by a mean 7% (0.9 eV). Removal energies haven't been checked against measurements, and aren't etch rates. They can jump by several eV between coverages, with how well the hole heals. Of about 1,600 whose remaining atoms another calculation also reached, a fifth were over 10% lower with the rest in its lowest known form. RPBE's removal energies can be far below the others'. In one test each on Si, TiN and HfO₂, relaxing the slabs in RPBE at its own volume raised them by 1, 5 and 19% (up to 0.65 eV), which closed under a fifth of that difference. A second search, twice as hard and from another seed, ended over 0.05 eV a cell above or below the first in 3 of 78 plain overlayers, and in 33 of 76 rebuilt layers. Those 33 differed by a median 3% of the mean reaction energy (0.04 eV), and four by over 10%. On the same structures and one k-point, VASP differed from our DFT code by a mean 0.7% in both 173 reaction energies (0.01 eV) and 100 removal energies (0.03 eV).", "lowest_structure_in_r²SCAN+rVV10": "The added atoms lie on the surface, and break none of its back bonds.", "reaction_energies_eV (negative is downhill)": [{"reaction": "1/2 Br₂(g) → Br(surface)", "mean_from_the_starting_surface": {"r²SCAN+rVV10": -1.65, "RPBE": -0.81, "rev-vdW-DF2": -1.45}, "methods_on_its_sign": "they agree", "mean_from_8_to_12_in_the_cell": {"r²SCAN+rVV10": -0.51, "RPBE": 0.34, "rev-vdW-DF2": -0.44}}, {"reaction": "Br(g) → Br(surface)", "mean_from_the_starting_surface": {"r²SCAN+rVV10": -2.82, "RPBE": -1.93, "rev-vdW-DF2": -2.69}, "methods_on_its_sign": "they agree"}, {"reaction": "HBr(g) → Br(surface) + 1/2 H₂(g)", "mean_from_the_starting_surface": {"r²SCAN+rVV10": -1.13, "RPBE": -0.34, "rev-vdW-DF2": -1.0}, "methods_on_its_sign": "they agree"}], "taking_off_an_atom": {"about": "The energy to take one atom of the surface into the gas, alone or with ligands from within 5 Å. PET-MAD-S ranked up to 12 unlike atoms that have enough within that reach, mostly with only their own and the nearest others, and DFT relaxed what the easiest of those left behind. That had no further search, so each value is an upper bound on its reaction's energy in this cell. A lone atom was taken from a modified site. Bonds and moves are net changes, since a like atom can drop into the hole. Only these products were tried.", "from_this_surface": [{"leaves_as": "IrBr(g)", "its_unpaired_electrons_in_r²SCAN+rVV10": 2, "energy_eV": {"r²SCAN+rVV10": 6.77, "RPBE": 4.56, "rev-vdW-DF2": 6.73}, "methods_on_the_sign": "they agree", "bonds_cut": {"Ir–Ir": 8, "Ir–Br": 1}, "net_bonds_gained_by_the_rest": {"Ir–Br": 1}, "its_ligands": "It had 1 of its 1 ligand already.", "atoms_tried": 2, "largest_move_of_the_rest_Å": 0.71}, {"leaves_as": "IrBr₃(g)", "its_unpaired_electrons_in_r²SCAN+rVV10": 2, "energy_eV": {"r²SCAN+rVV10": 3.42, "RPBE": 0.23, "rev-vdW-DF2": 3.42}, "methods_on_the_sign": "they agree", "bonds_cut": {"Ir–Ir": 8, "Ir–Br": 4}, "net_bonds_gained_by_the_rest": {"Ir–Br": 5}, "its_ligands": "It had 1 of its 3 ligands, and took 2 from other atoms.", "atoms_tried": 2, "largest_move_of_the_rest_Å": 1.79}], "from_the_starting_surface": [{"leaves_as": "Ir(g)", "its_unpaired_electrons_in_r²SCAN+rVV10": 3, "energy_eV": {"r²SCAN+rVV10": 8.32, "RPBE": 7.08, "rev-vdW-DF2": 8.44}, "methods_on_the_sign": "they agree", "bonds_cut": {"Ir–Ir": 8}, "atoms_tried": 1, "largest_move_of_the_rest_Å": 0.06}]}, "the_modified_layer": {"about": "All in r²SCAN+rVV10, as means over each group. For the surface's own atoms, two numbers are the values before and after the modification. Bonds are judged by distance. A back bond joins two of the starting surface's atoms, other than H and terminal groups, and counts as broken once it's 25% longer or another atom has gone into it. ICOHP (more negative for a stronger covalent bond, and not a bond energy) and the bond order ICOBI come from our DFT code's own, still provisional projection, and compare only between bonds of the same elements. Bader's charges are left out where their basins are in doubt. Löwdin's depend on the projection, and show only trends.", "added_atoms": [{"atoms": "8 Br, bonded to 1 Ir", "height_over_those_Å": 2.38, "Bader_charge_e": -0.23, "Löwdin_charge_e": -0.18, "Br–Ir": {"length_Å": 2.409, "ICOHP_eV": -3.24, "ICOBI": 0.52}}, {"atoms": "4 Br, bonded to 2 Ir", "height_over_those_Å": 2.05, "Bader_charge_e": -0.15, "Löwdin_charge_e": -0.02, "Br–Ir": {"length_Å": 2.471, "ICOHP_eV": -2.53, "ICOBI": 0.39}}], "lowest_and_highest_added_atom_over_the_starting_top_Å": [2.06, 2.44], "mean_distance_to_the_nearest_like_added_atom_Å": {"Br": 3.25}, "the_surface's_atoms": [{"atoms": "16 Ir, bonded to 1 Br of the added atoms", "rise_Å": 0.04, "Bader_charge_e": [-0.06, 0.12], "change_of_Löwdin_charge_e": 0.14, "back_bonds_an_atom": {"before": 8.0, "kept": 8.0}, "kept_back_bonds": {"to": "Ir", "length_Å": [2.673, 2.686], "ICOHP_eV": [-1.62, -1.53], "ICOBI": [0.297, 0.27]}}], "broken_back_bonds_in_the_cell": 0}, "levels_eV": {"work_function_before_and_after": {"r²SCAN+rVV10": [5.73, 5.37], "RPBE": [5.4, 5.01], "rev-vdW-DF2": [5.8, 5.31]}, "its_change": {"r²SCAN+rVV10": -0.37, "RPBE": -0.39, "rev-vdW-DF2": -0.5}}, "other_structures": {"others_that_r²SCAN+rVV10_relaxed_to_within_0.01_to_0.2_eV_a_cell": 2, "some_with_other_sites_or_bonds (which needn't be the next lowest)": [{"r²SCAN+rVV10_energy_above_this_one_eV_a_cell": 0.12, "added_atoms": "8 Br bonded to 2 Ir; 4 Br bonded to 1 Ir. Broken bonds of the surface's own: 0."}, {"r²SCAN+rVV10_energy_above_this_one_eV_a_cell": 0.13, "added_atoms": "6 Br bonded to 2 Ir; 3 Br bonded to 1 Ir; 2 Br bonded to 2 Ir, with at least one of those over 0.6 Å above it; 1 Br bonded to 3 Ir, with at least one of those over 0.6 Å above it. Broken bonds of the surface's own: 8."}]}, "structure": {"about": "Relaxed in r²SCAN+rVV10, in Cartesian Å, and without its 32 deepest atoms.", "cell": [[10.844, 0.0, 0.0], [0.0, 10.844, 0.0], [0.0, 0.0, 27.0]], "added": ["Br 9.89 4.07 12.03", "Br 9.89 9.49 12.03", "Br 4.47 6.78 12.03", "Br 6.37 4.06 12.03", "Br 6.37 9.49 12.03", "Br 0.95 6.78 12.03", "Br 0.95 1.36 12.02", "Br 4.47 1.36 12.02", "Br 8.13 1.36 11.65", "Br 2.71 9.49 11.65", "Br 2.71 4.07 11.65", "Br 8.13 6.78 11.64"], "others": ["Ir 9.52 9.49 9.65", "Ir 9.52 4.07 9.65", "Ir 6.75 4.07 9.65", "Ir 6.75 9.49 9.65", "Ir 4.09 6.78 9.65", "Ir 1.33 6.78 9.65", "Ir 4.09 1.36 9.65", "Ir 1.33 1.36 9.65", "Ir 6.75 1.36 9.60", "Ir 4.09 9.49 9.60", "Ir 4.09 4.07 9.60", "Ir 6.75 6.78 9.60", "Ir 1.33 4.07 9.60", "Ir 1.33 9.49 9.60", "Ir 9.52 6.78 9.60", "Ir 9.52 1.36 9.60", "Ir 8.13 5.41 7.78", "Ir 8.13 8.14 7.78", "Ir 2.71 5.43 7.78", "Ir 2.71 8.12 7.78", "Ir 8.13 10.83 7.78", "Ir 8.13 2.72 7.78", "Ir 2.71 0.01 7.78", "Ir 2.71 2.70 7.78", "Ir 5.42 0.00 7.77", "Ir 5.42 2.71 7.77", "Ir 5.42 5.42 7.77", "Ir 5.42 8.13 7.77", "Ir 0.00 5.42 7.77", "Ir 0.00 8.13 7.77", "Ir 10.84 10.84 7.77", "Ir 10.84 2.71 7.77", "Ir 6.78 4.07 5.85", "Ir 4.06 1.36 5.85", "Ir 6.78 9.49 5.85", "Ir 1.36 6.78 5.85", "Ir 1.36 1.36 5.85", "Ir 4.06 6.78 5.85", "Ir 9.48 4.07 5.85", "Ir 9.48 9.49 5.85", "Ir 4.06 4.07 5.82", "Ir 6.78 6.78 5.82", "Ir 9.48 6.78 5.82", "Ir 4.06 9.49 5.82", "Ir 6.78 1.36 5.82", "Ir 1.36 4.07 5.82", "Ir 1.36 9.49 5.82", "Ir 9.48 1.36 5.82"]}, "run_times": ["r²SCAN+rVV10 relaxation of the starting surface in our DFT code, with other functionals' single points (80 atoms): 6,289 s on 16 vCPUs (Intel Xeon).", "r²SCAN+rVV10 relaxations of a gas in our DFT code, with other functionals' single points, 7 runs (1 to 4 atoms): 29 to 2,456 s each on 8 vCPUs (AMD EPYC).", "relaxations with the treatment undone, on the learned potential PET-MAD-S (1.6): 22 s on 32 vCPUs (AMD EPYC 9755).", "r²SCAN+rVV10 relaxations of the surfaces that products leave behind, in our DFT code, with other functionals' single points, 3 runs (79 to 90 atoms): 1,375 to 5,944 s each on 32 vCPUs (AMD EPYC 9755, Intel Xeon).", "basin hopping on the learned potentials PET-MAD-XS and PET-MAD-S (1.6), 2 runs (92 atoms): 2,008 to 2,582 s each on 16 vCPUs (AMD EPYC).", "random changes to structures, with no calculation: 8 s on 4 vCPUs (AMD EPYC).", "relaxations with a learned potential, and not DFT, 4 runs (92 atoms): 1 to 25 s each on one shared H100.", "r²SCAN+rVV10 relaxations of a coverage's candidates in our DFT code, with other functionals' single points, 2 runs (92 atoms): 6,705 to 20,427 s each on 32 vCPUs (Intel Xeon)."]}